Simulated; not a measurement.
{"formula": "As2S3", "space_group": "P-1", "property": "electronic permittivity and Born charges", "method": {"name": "HSE06 perturbation theory, with the ions held, on the structure from r²SCAN+rVV10", "program": "dft", "known_error": "In our tests of HSE06 on 19 crystals without moments, the electronic permittivity was typically 2% from the measured one, and at worst 35% too low."}, "notes": ["The indices and the reflectance, at normal incidence, hold well below the gap and above the vibrations, and the polarisability is by Clausius and Mossotti's relation. A single permittivity is a mean over directions, and the single index and the reflectance follow from the mean electronic permittivity. The principal indices are listed lowest first, and the birefringence is their spread.", "Tensors have x along a and y in the plane of a and b, and a Born tensor is that of the atom at its site's listed position, with a row for each direction of the field. An element's sites are numbered in the structure's order.", "The structure's stability wasn't tested in HSE06.", "The remaining notes are on the crystal's structure and ground state.", "A real form can lie above another if it is made at high pressure or temperature. DFT can also misrank two forms, as r²SCAN puts rutile above anatase, and hcp Co above bcc.", "The gap in r²SCAN+rVV10 is typically 20 to 30% too narrow, by our tests."], "structure": {"cell": {"a": 5.759, "b": 8.808, "c": 10.269, "alpha": 77.9, "beta": 76.13, "gamma": 89.86}, "sites": [["As", "2i", 0.0647, 0.137, 0.3317], ["As", "2i", 0.1882, 0.8271, 0.1626], ["As", "2i", 0.3763, 0.6763, 0.834], ["As", "2i", 0.3914, 0.3616, 0.6722], ["S", "2i", 0.0546, 0.2759, 0.6262], ["S", "2i", 0.0987, 0.0803, 0.1213], ["S", "2i", 0.2473, 0.4235, 0.8809], ["S", "2i", 0.2427, 0.3802, 0.2521], ["S", "2i", 0.3112, 0.776, 0.6228], ["S", "2i", 0.4986, 0.1182, 0.7555]], "relaxed_in": "r²SCAN+rVV10", "starting_structure": "a measured one from the Crystallography Open Database"}, "values": {"electronic_permittivity": 5.91, "refractive_index": 2.43, "principal_refractive_indices": [2.196, 2.507, 2.576], "birefringence": 0.38, "reflectance_below_the_gap": 0.174, "electronic_polarisability_Å3_per_formula_unit": 18.3, "electronic_permittivity_tensor": [[6.63, 0.02, 0.06], [0.02, 6.28, 0.08], [0.06, 0.08, 4.83]], "born_charges_e": [{"site": "As1", "mean": 2.09, "tensor": [[2.3, 0.72, -0.69], [-0.26, 2.56, 0.86], [0.02, 0.29, 1.42]]}, {"site": "As2", "mean": 1.89, "tensor": [[2.32, 0.36, -0.45], [-0.32, 2.14, -0.81], [-0.02, -0.12, 1.22]]}, {"site": "As3", "mean": 1.87, "tensor": [[2.31, -0.39, 0.52], [0.32, 2.16, -0.84], [0.13, -0.14, 1.15]]}, {"site": "As4", "mean": 2.06, "tensor": [[2.33, -0.65, 0.71], [0.27, 2.57, 0.83], [-0.02, 0.24, 1.27]]}, {"site": "S1", "mean": -1.36, "tensor": [[-2.09, -0.54, 0.59], [-0.68, -1.08, 0.48], [0.12, -0.03, -0.9]]}, {"site": "S2", "mean": -1.33, "tensor": [[-0.76, 0.12, 0.04], [0.28, -2.2, -0.92], [-0.25, -0.2, -1.03]]}, {"site": "S3", "mean": -1.28, "tensor": [[-0.77, -0.1, -0.12], [-0.27, -2.2, -0.93], [0.17, -0.2, -0.87]]}, {"site": "S4", "mean": -1.32, "tensor": [[-1.77, -0.42, 0.85], [-0.37, -1.46, 0.4], [0.14, 0.09, -0.73]]}, {"site": "S5", "mean": -1.33, "tensor": [[-2.08, 0.51, -0.6], [0.67, -1.05, 0.5], [-0.14, 0, -0.86]]}, {"site": "S6", "mean": -1.3, "tensor": [[-1.79, 0.4, -0.84], [0.36, -1.43, 0.43], [-0.14, 0.07, -0.67]]}]}, "measured": ["Measured on As2S3 (P21/c): electronic permittivity 7.5.", "Measured on As2S3 (phase not stated): electronic permittivity 7.5.", "Measured on As2S3 (amorphous): refractive index 2.48 (at 1060 nm).", "Measured on As2S3 (amorphous): refractive index 2.3815 (at 10000 nm, 298 K).", "Measured on As2S3 (amorphous, glass): refractive index 2.6869 (at 560 nm).", "Measured on As2S3 (orpiment, P21/c): size of the birefringence 0.62 (at 589 nm)."], "ground_state": {"method": "r²SCAN+rVV10", "program": "dft", "energy_above_hull_meV_per_atom": 6, "magnetic_order": "none"}, "notes_on_the_results": {"notes": ["The field's k-mesh was a little too coarse. So the response is corrected by two thirds of the change that r²SCAN shows from that mesh to a converged one, since HSE06's electronic permittivity changed by about that share in our tests. Uncorrected, its mean is 5.76.", "Light that passes straight through the layers has indices of 2.506 and 2.575, which differ by 0.070.", "The remaining notes are on the crystal's structure and ground state.", "The crystal lies 6 meV per atom above another structure of this formula, a measured one (COD 9008211) in space group P2_1/c."]}, "run_times": {"this_property": ["HSE06 single point (20 atoms, 12 k-points): 2.2 min on 16 vCPUs (AMD EPYC).", "HSE06 DFPT permittivity and Born charges with their ground state (20 atoms, 12 k-points): 26 min on 16 vCPUs (Intel Xeon).", "r²SCAN DFPT permittivity and Born charges with their ground state, 2 runs (20 atoms): 53 s (12 k-points) and 9.8 min (36 k-points, 192-point k-mesh for the field's response in a reduced basis) on 16 vCPUs.", "Together these used 10 vCPU-hours."]}}